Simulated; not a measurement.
{"formula": "LuNiC2", "space_group": "Amm2", "property": "Bader charges", "method": {"name": "r²SCAN, with Bader's analysis of the density", "program": "our DFT code", "known_error": "In our tests on over 100 crystals, our DFT code's and VASP's mean charges of an element differed by 0.01 e in the median, and by about 0.3 e at most, in perchlorates, where our DFT code's match a calculation with all the electrons."}, "notes": ["A Bader charge is not an oxidation state: in a salt it's usually smaller, and in an alloy it also counts how the atoms share the space.", "Our own script averages the atoms' charges, and gives any maximum of the density on a bond between two like atoms of a non-metal or metalloid to those atoms.", "Electrons between the atoms, as in an electride, count as an atom's unless the density has a maximum there."], "structure": {"cell": {"a": 3.462, "b": 4.456, "c": 5.921}, "sites": [["Lu", "2a", 0, 0, 0], ["Ni", "2b", 0.5, 0, 0.3908], ["C", "4e", 0.5, 0.154, 0.7003]], "relaxed_in": "r²SCAN", "starting_structure": "a calculated one from the Materials Project"}, "values": {"mean_charges_e": {"Lu": 1.85, "Ni": 0.12, "C": -0.98}, "mean_basin_volumes_Å3": {"Lu": 12.7, "Ni": 11.9, "C": 10.5}}, "ground_state": {"method": "r²SCAN", "program": "our DFT code", "energy_above_hull_meV_per_atom": 0, "magnetic_order": "none"}, "run_times": {"this_property": ["Our DFT code, r²SCAN single point with Bader charges (4 atoms, 4,500 k-points): 55 s on 4 vCPUs (AMD EPYC)."]}}